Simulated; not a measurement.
{"formula": "Y2AuZn", "space_group": "Pm", "property": "relaxed structure and formation energy", "method": {"name": "r²SCAN", "program": "our DFT code", "known_error": "On alloys and other crystals with few anions or none in our tests, it missed measured formation enthalpies by 0.05 eV per atom and volumes by 1.5% on average. Its competing phases and elements may have used any of our builds. Put on one zero, their energies agreed within 0.13 meV per atom in nine of ten, but about one magnetic run in fifty ended in another state."}, "notes": ["The values with spin–orbit coupling rest on a further run, with no atom moved. All the others leave it out. In our tests on six compounds, our DFT code and VASP differed by 0.01 eV per atom on average in the coupling's effect on the formation energy.", "The hull is built from a list of measured and predicted phases of these elements, in the same method. Most of those were relaxed by a learned potential and then loosely by DFT, which in a few left the potential's cell as it was.", "In our tests the cohesive energies of 22 transition metals missed by 0.4 eV per atom on average, and a compound carries its elements' errors in proportion.", "The states at the Fermi level are averaged over about 0.1 eV.", "A label such as Y1 counts that element's sites, in the structure's order.", "The formation energy is relative to hcp Y (ferromagnetic in r²SCAN, unlike the real metal; the moments lower that metal by about 40 meV per Y atom), fcc Au and hcp Zn."], "structure": {"cell": {"a": 3.748, "b": 4.588, "c": 5.617, "beta": 103.29}, "sites": [["Y", "1a", 0, 0, 0], ["Y", "1b", 0.236, 0.5, 0.5623], ["Au", "1a", 0.6829, 0, 0.435], ["Zn", "1b", 0.5533, 0.5, 0.1179]], "relaxed_in": "r²SCAN", "before_relaxation": {"source": "a calculated one from the Alexandria database", "space_group": "Pm", "cell": {"a": 3.772, "b": 4.631, "c": 5.595, "beta": 102.45}, "sites": [["Y", "1a", 0, 0, 0], ["Y", "1b", 0.2239, 0.5, 0.5631], ["Au", "1a", 0.674, 0, 0.4378], ["Zn", "1b", 0.5506, 0.5, 0.1144]]}}, "values": {"formation_energy_eV_per_atom": -0.655, "energy_above_hull_meV_per_atom": 20, "cohesive_energy_eV_per_atom": 3.94, "band_gap_eV": 0.0, "states_at_fermi_level_per_eV_per_atom": 0.68, "unenhanced_sommerfeld_coefficient_mJ_per_K2_per_mol_of_atoms": 1.61, "density_g_per_cm3": 7.77, "volume_Å3_per_atom": 23.5, "magnetic_order": "none", "formation_energy_with_spin_orbit_eV_per_atom": -0.678, "band_gap_with_spin_orbit_eV": 0.0, "states_at_fermi_level_with_spin_orbit_per_eV_per_atom": 0.66, "dimensions_of_bonding": 3, "is_polar": true, "nearest_neighbours_Å": {"Au–Zn": 2.88, "Y–Au": 2.95, "Y–Zn": 3.0}, "neighbours": {"Y1": "3 Au (1 at 2.95, 1 at 3.11 and 1 at 3.12 Å), 4 Zn (2 at 3.00 and 2 at 3.06 Å) and 2 Y at 3.62 Å", "Y2": "3 Zn (1 at 3.00, 1 at 3.07 and 1 at 3.14 Å), 4 Au (2 at 3.02 and 2 at 3.06 Å) and 2 Y at 3.62 Å", "Au": "2 Zn at 2.88 Å and 7 Y at 2.95 to 3.12 Å", "Zn": "2 Au at 2.88 Å and 7 Y at 3.00 to 3.14 Å"}, "shortest_distances_of_other_pairs_Å": {"Au–Au": 3.75, "Zn–Zn": 3.75}, "lowest_mixture_of_other_formulas": [{"formula": "Y2Au", "space_group": "Pnma", "share_of_atoms": 0.375, "formation_energy_eV_per_atom": -0.709, "structure_is_from": "the Materials Project"}, {"formula": "YZn2", "space_group": "Imma", "share_of_atoms": 0.375, "formation_energy_eV_per_atom": -0.453, "structure_is_by_analogy": true}, {"formula": "YAu", "space_group": "Cmcm", "share_of_atoms": 0.25, "formation_energy_eV_per_atom": -0.957, "structure_is_from": "the Materials Project"}], "energy_above_that_mixture_meV_per_atom": 20}, "notes_on_the_results": {"notes": ["DFT reaches this structure both by itself and after a learned potential has taken the relaxation's first steps. No distortion of lower symmetry was looked for, except any that an order of spins or orbitals brings, so the crystal may be unstable against one.", "Another structure of this formula, one from the Materials Project in space group Fm-3m, lies 11 meV per atom above the crystal.", "No lower state came from starting with parallel or opposed spins."]}, "run_times": {"relaxation_and_ground_state": ["The learned potential PET-MAD, first guess at the structure, which DFT may not use (4 atoms): 10 s on 4 vCPUs (AMD EPYC).", "Our DFT code, r²SCAN single point, 11 runs: from 14 s (4 atoms, 350 k-points, light settings) to 73 s (8 atoms, 180 k-points, spin-polarised, light settings) on 4 vCPUs (Intel Xeon), summing to 5.6 min.", "Our DFT code, r²SCAN single point, 3 runs (8 atoms, spin-polarised, light settings): from 16 s to 27 s (both of those: 210 k-points) on 16 vCPUs, summing to 64 s.", "Our DFT code, r²SCAN relaxation, 2 runs (4 atoms): 9 s (420 k-points, 7 steps) and 73 s (2,304 k-points, 6 steps) on 16 vCPUs.", "Our DFT code, r²SCAN relaxation (4 atoms, 144 k-points, 4 steps): 18 s on 4 vCPUs (Intel Xeon).", "Our DFT code, r²SCAN single point with band energies (4 atoms, 504 k-points, bands at 640 k-points): 14 s on 16 vCPUs (Intel Xeon).", "Our DFT code, r²SCAN single point with density of states (4 atoms, 1,620 k-points): 31 s on 16 vCPUs (Intel Xeon).", "Our DFT code, r²SCAN+SOC single point with density of states (4 atoms, 1,620 k-points): 57 s on 16 vCPUs (Intel Xeon).", "Together these used 90 vCPU-minutes."]}}